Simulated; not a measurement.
{"subject": "A step of wet etching: the Ge–Ge bond of GeH₂(GeH₃)–GeH₃, attacked in water by H₂F₃⁻, with 3 further water molecules", "context": "The cluster is a free molecule that stands for one site of germanium, with no lattice to hold it. The etchant is met in concentrated HF. Clusters and etchants are crossed systematically, so this needn't be a workable etch, and one step's rate isn't a film's etch rate.", "cluster_smiles": "[GeH3][GeH2:1][GeH3:2]", "etchant_smiles": "[F-:3].F.F", "numbered_atoms": "1 is the centre, 2 leaves it, and 3 or an atom like it attacks. Protons on N, O, S and halogens are free to move, so the names are of the starting forms.", "total_charge": -1, "method": {"search": "A learned potential (OrbMol-v2), with a correction for the solvent that we fitted to DFT, searched at random for the complexes, intermediates and saddles, with protons passing directly or by way of the other molecules. It kept only paths on which the named etchant breaks the named bond, though a water may bind the centre too, and which leave the cluster's other bonds whole. So an attack by another of the molecules, on another bond or on a capping group may be faster. Most of that search ran on a quicker network that we taught to copy the potential, which then refined the lowest. All structures are closed shells, so no path by way of radicals, or of the solid's own electrons and holes, was searched.", "structures_and_vibrations": "B3LYP-D4 in PySCF, in a C-PCM continuum of water with SMD's radii (but at least 2 Å for metals), then converged the lowest candidates, followed each saddle downhill to both its ends by relaxations in short steps, and gave the vibrations, by differences of its forces. Its basis is def2-SVP on H to F, and def2-TZVP on heavier atoms without the main groups' f functions, with diffuse functions on N, chalcogens and halogens. Every structure, vibration and energy here is from DFT or beyond. ", "energies": "Final energies are single points by PySCF, in the def2-TZVPD basis with density fitting, in SMD's continuum of water at 25 °C, with SMD18's radii for Br and I and at least 2 Å for each metal. Elements past Kr have def2's scalar-relativistic core potentials, and there is no other relativity, no spin–orbit coupling and no counterpoise correction. The second continuum is C-PCM, with 1.2 times the van der Waals radii (1.32 Å for H, and at least 2.4 Å for metals) and no surface tensions. The values in a vacuum are on the same structures. There most ions with two or more negative charges don't bind their last electrons, which only the basis holds in. CCSD(T) is a composite estimate of its basis limit in a vacuum, with ωB97M-V's solvation energy added: Hartree–Fock in quadruple zeta, MP2's correlation extrapolated from triple and quadruple zeta (both by PySCF), and Psi4's DLPNO-CCSD(T) less its local MP2 in triple zeta, with its normal cut-offs, but for a tight one on pairs and looser ones on triples. The bases are jun-cc-pV(n+d)Z for H, B to F and Al to Cl, cc-pwCVnZ for the d block, and aug-cc-pwCVnZ less its highest diffuse shell for the heavier p block, with core potentials from Cu on. The d block's outer cores and the heavier p block's d shells are correlated, and other cores are frozen. On 14 small reactions of ours, the local approximation was 0.014 eV (0.6% of their mean size) from canonical CCSD(T) on average, and at most 0.04 eV (3%), and bound every complex a little too weakly.", "charges_and_bond_orders": "Charges, Wiberg's bond orders (both in intrinsic atomic orbitals) and frontier levels are ωB97M-V's in SMD. Atoms are numbered by their lines in that point's own structure, and angles are in degrees.", "free_energies": "A free energy adds to each method's energy the zero-point and thermal terms of a rigid rotor and harmonic oscillator, with Grimme's free-rotor entropy for soft modes, at 1 mol/L. Each state is the lowest arrangement that was found for it, with no symmetry number or entropy of conformers, so values are for one bond. Changes of conformer and of hydrogen bonds, the moves of protons away from an intermediate's centre or within the reactants' and products' complexes, and a metal's uptake of water are all taken to be fast.", "barriers_and_rates": "The barrier is the largest rise in free energy along the path, from the separate reactants, their complex, or any intermediate that is reached before that rise's top. B3LYP-D4, with estimated thermal terms, judges which minima off the path are so reached. But where such a minimum seemed deep enough to raise the barrier, and its way in lay within about 30 kJ/mol of that top, ωB97M-V at 25 °C settles it for all methods. Every method's barrier is along the path that is lowest by ωB97M-V, which needn't be its own lowest. Rates are Eyring's, with no tunnelling or recrossing. The continuum is that of pure water at 25 °C at every temperature, which is a rough stand-in for a hot or concentrated bath, and its own entropy is counted in the energy. Bringing molecules together costs a gas's entropy here, so a barrier from the separate reactants probably grows too fast with temperature, by roughly 15 kJ/mol in 100 K, and these rates give no reliable activation energy."}, "known_errors": "These calculations missed their check against measurements, in every method. On 31 measured rates of molecules in water, ωB97M-V's barriers are 13 kJ/mol (17%) off on average, which is over a hundredfold in rate. It orders 49 of 53 clearly different pairs of molecules' rates rightly, but its differences are about as far off as the measured ones are large. Against 19 etch rates of Si, Ge and their compounds, each taken as one site's barrier, it's 27 kJ/mol (30%) off, and orders only 16 of 21 clear pairs rightly, so it doesn't predict selectivities. Its 22 activation energies are 30 kJ/mol (51%) too low on average. No molecule tested an oxidation, fluoride's attack on Si, or any bond of Si or Ge but Si–O, and nothing tested HfO₂, ZrO₂, a low-k film or any III–V compound but AlN. For bonds of Ge, ωB97M-V rightly makes SiGe slower than Si in TMAH, but with a barrier 40 kJ/mol (46%) too high. That of Ge in H₂O₂ is 57 (83%) too high, which wrongly makes it slower than Si there, though it really etches far faster. In our own tests, three new searches in place of the one, with an earlier and less thorough way of following them up, moved 102 barriers by 4 kJ/mol (6%) on average, 13 of them by over 10, and by at most 26. Converging and vibrating the structures again in a triple-zeta basis on every atom moved 21 smaller cases' barriers by 1.2 kJ/mol (1.4%) on average, and by at most 4. The forces leave out the grid's response. Adding it, on a finer grid, moved 34 structures' free energies by 0.3 kJ/mol on average (0.4% of a typical barrier), and by at most 3.", "separate_reactants": {"about": "The zero of every level is the cluster alone at 1 mol/L, and the etchant together with its waters at 1 mol/L, each in the continuum.", "cluster": {"centre": "Ge2", "centre's_charge": 0.15, "centre's_neighbours": [{"atoms": "Ge2–Ge3", "group": "GeH₃, which leaves", "length_ang": 2.437, "bond_order": 0.99, "charge": 0.28}, {"atoms": "Ge2–Ge1", "group": "GeH₃", "length_ang": 2.437, "bond_order": 0.99, "charge": 0.28, "angle_from_the_leaving_atom": 111}, {"atoms": "Ge2–H7", "group": "H", "length_ang": 1.546, "bond_order": 0.97, "charge": -0.08, "angle_from_the_leaving_atom": 110}, {"atoms": "Ge2–H8", "group": "H", "length_ang": 1.546, "bond_order": 0.97, "charge": -0.08, "angle_from_the_leaving_atom": 110}], "highest_filled_eV": -9.348, "lowest_empty_eV": 1.337}, "etchant_with_its_waters": {"molecules": "HF₂⁻ + HF + 3 H₂O", "highest_filled_eV": -11.493}}, "mechanism": "direct: no adduct of the new group was found to lie on the path", "lowest_path_found": [{"point": "the reactants' complex", "molecules": "Ge₃H₈ + HF₂⁻ + HF + 3 H₂O", "free_energy_at_25_C_kJ_per_mol": {"ωB97M-V": 29.2, "PBE0-D3(BJ)": 29.0, "r²SCAN-D4": 28.5, "LC-ωPBE-D3(BJ)": 28.5, "ωB97M-V in C-PCM": 44.2}, "energy_without_thermal_terms_by_ωB97M-V_kJ_per_mol": -24.6, "centre": "Ge2", "centre's_charge": 0.14, "centre's_neighbours": [{"atoms": "Ge2–Ge3", "group": "GeH₃, which leaves", "length_ang": 2.435, "bond_order": 1.0, "charge": 0.28}, {"atoms": "Ge2–Ge1", "group": "GeH₃", "length_ang": 2.436, "bond_order": 1.0, "charge": 0.27, "angle_from_the_leaving_atom": 111}, {"atoms": "Ge2–H13", "group": "H", "length_ang": 1.546, "bond_order": 0.97, "charge": -0.07, "angle_from_the_leaving_atom": 109}, {"atoms": "Ge2–H14", "group": "H", "length_ang": 1.542, "bond_order": 0.96, "charge": -0.08, "angle_from_the_leaving_atom": 110}]}, {"point": "saddle 1", "what": "Between the two ends of its descents, Ge2–F4 forms, Ge2–Ge3 breaks, H19 moves from O9 to O8, H23 moves from O8 to Ge3 and H25 moves from F4 to O9.", "unstable_mode_per_cm": "830i", "that_mode_mostly_changes": ["O8–H23", "Ge3–H23"], "free_energy_at_25_C_kJ_per_mol": {"ωB97M-V": 147.8, "PBE0-D3(BJ)": 155.6, "r²SCAN-D4": 141.4, "LC-ωPBE-D3(BJ)": 162.9, "ωB97M-V in C-PCM": 167.5}, "energy_without_thermal_terms_by_ωB97M-V_kJ_per_mol": 103.4, "centre": "Ge2", "centre's_charge": 0.71, "centre's_neighbours": [{"atoms": "Ge2–Ge3", "group": "GeH₃, which leaves", "length_ang": 3.528, "bond_order": 0.06, "charge": -0.19}, {"atoms": "Ge2–Ge1", "group": "GeH₃", "length_ang": 2.436, "bond_order": 0.97, "charge": 0.27, "angle_from_the_leaving_atom": 84}, {"atoms": "Ge2–F4", "group": "F", "length_ang": 1.847, "bond_order": 0.54, "charge": -0.59, "hydrogen_bonds_accepted": 1, "angle_from_the_leaving_atom": 171}, {"atoms": "Ge2–H13", "group": "H", "length_ang": 1.529, "bond_order": 0.94, "charge": -0.09, "angle_from_the_leaving_atom": 82}, {"atoms": "Ge2–H14", "group": "H", "length_ang": 1.537, "bond_order": 0.94, "charge": -0.08, "angle_from_the_leaving_atom": 70}], "other_changing_bonds": [{"atoms": "Ge3–H23", "length_ang": 1.943, "bond_order": 0.45}, {"atoms": "O8–H23", "length_ang": 1.175, "bond_order": 0.45}]}, {"point": "the products' complex", "molecules": "Ge₂H₇OF + HF₂⁻ + GeH₄ + 2 H₂O", "free_energy_at_25_C_kJ_per_mol": {"ωB97M-V": 33.2, "PBE0-D3(BJ)": 55.4, "r²SCAN-D4": 43.3, "LC-ωPBE-D3(BJ)": 41.7, "ωB97M-V in C-PCM": 41.1}, "energy_without_thermal_terms_by_ωB97M-V_kJ_per_mol": -14.0, "centre": "Ge2", "centre's_charge": 0.72, "centre's_neighbours": [{"atoms": "Ge2–Ge3", "group": "GeH₄, which leaves", "length_ang": 4.143, "bond_order": 0, "charge": 0.39}, {"atoms": "Ge2–Ge1", "group": "GeH₃", "length_ang": 2.43, "bond_order": 0.97, "charge": 0.26}, {"atoms": "Ge2–F4", "group": "F", "length_ang": 1.881, "bond_order": 0.48, "charge": -0.67, "hydrogen_bonds_accepted": 0}, {"atoms": "Ge2–O7", "group": "OH₂", "length_ang": 2.43, "bond_order": 0.2, "charge": -0.78, "hydrogen_bonds_accepted": 0}, {"atoms": "Ge2–H13", "group": "H", "length_ang": 1.534, "bond_order": 0.93, "charge": -0.1}, {"atoms": "Ge2–H14", "group": "H", "length_ang": 1.535, "bond_order": 0.94, "charge": -0.1}]}], "barrier": {"at_25_C_kJ_per_mol": {"ωB97M-V": 147.8, "PBE0-D3(BJ)": 155.6, "r²SCAN-D4": 141.4, "LC-ωPBE-D3(BJ)": 162.9, "ωB97M-V in C-PCM": 167.5}, "range_over_the_methods_kJ_per_mol": 26.1, "that_range_as_percent_of_ωB97M-V's_barrier": 18, "by_ωB97M-V_it_runs": "from the separate reactants to saddle 1", "its_parts_by_ωB97M-V_kJ_per_mol": {"energy_in_a_vacuum": 77.4, "the_continuum": 26.0, "zero_point_energy": -7.2, "thermal_enthalpy": 3.0, "minus_T_times_entropy": 48.6}, "the_same_rise_by_the_structures'_B3LYP-D4_kJ_per_mol": 163.7}, "rates": [{"celsius": 25, "barrier_by_ωB97M-V_kJ_per_mol": 147.8, "log10_of_the_rate_per_second_with_1_mol_per_L_of_etchant": {"ωB97M-V": -13.1, "PBE0-D3(BJ)": -14.5, "r²SCAN-D4": -12.0, "LC-ωPBE-D3(BJ)": -15.7, "ωB97M-V in C-PCM": -16.6}, "log10_of_the_dilute_rate_constant_from_the_separate_reactants_by_ωB97M-V_L_per_mol_s": -13.1}, {"celsius": 80, "barrier_by_ωB97M-V_kJ_per_mol": 157.3, "log10_of_the_rate_per_second_with_1_mol_per_L_of_etchant": {"ωB97M-V": -10.4, "PBE0-D3(BJ)": -11.6, "r²SCAN-D4": -9.4, "LC-ωPBE-D3(BJ)": -12.6, "ωB97M-V in C-PCM": -13.3}}], "another_path": {"mechanism": "direct: no adduct of the new group was found to lie on the path", "points": ["the reactants' complex", {"point": "saddle 2", "what": "Between the two ends of its descents, Ge2–F4 forms and Ge2–Ge3 breaks.", "unstable_mode_per_cm": "106i", "that_mode_mostly_changes": ["Ge2–Ge3"], "free_energy_at_25_C_kJ_per_mol": {"ωB97M-V": 149.4, "PBE0-D3(BJ)": 155.6, "r²SCAN-D4": 147.2, "LC-ωPBE-D3(BJ)": 167.6, "ωB97M-V in C-PCM": 163.9}, "energy_without_thermal_terms_by_ωB97M-V_kJ_per_mol": 91.4, "centre": "Ge2", "centre's_charge": 0.71, "centre's_neighbours": [{"atoms": "Ge2–Ge3", "group": "GeH₃, which leaves", "length_ang": 3.582, "bond_order": 0.06, "charge": -0.36}, {"atoms": "Ge2–Ge1", "group": "GeH₃", "length_ang": 2.436, "bond_order": 0.97, "charge": 0.27, "angle_from_the_leaving_atom": 75}, {"atoms": "Ge2–F4", "group": "F", "length_ang": 1.851, "bond_order": 0.54, "charge": -0.6, "hydrogen_bonds_accepted": 1, "angle_from_the_leaving_atom": 169}, {"atoms": "Ge2–H13", "group": "H", "length_ang": 1.528, "bond_order": 0.94, "charge": -0.09, "angle_from_the_leaving_atom": 72}, {"atoms": "Ge2–H14", "group": "H", "length_ang": 1.538, "bond_order": 0.95, "charge": -0.08, "angle_from_the_leaving_atom": 90}]}, {"point": "intermediate 1", "what": "an intermediate with the bond broken and a new group on the centre", "molecules": "Ge₂H₅F + GeH₃⁻ + 2 HF + 3 H₂O", "free_energy_at_25_C_kJ_per_mol": {"ωB97M-V": 143.8, "PBE0-D3(BJ)": 148.9, "r²SCAN-D4": 139.8, "LC-ωPBE-D3(BJ)": 166.4, "ωB97M-V in C-PCM": 151.6}, "energy_without_thermal_terms_by_ωB97M-V_kJ_per_mol": 88.8, "centre": "Ge2", "centre's_charge": 0.65, "centre's_neighbours": [{"atoms": "Ge2–Ge3", "group": "GeH₃, which leaves", "length_ang": 3.542, "bond_order": 0.09, "charge": -0.31}, {"atoms": "Ge2–Ge1", "group": "GeH₃", "length_ang": 2.433, "bond_order": 0.97, "charge": 0.28, "angle_from_the_leaving_atom": 81}, {"atoms": "Ge2–F5", "group": "F", "length_ang": 1.903, "bond_order": 0.46, "charge": -0.62, "hydrogen_bonds_accepted": 1, "angle_from_the_leaving_atom": 162}, {"atoms": "Ge2–H13", "group": "H", "length_ang": 1.531, "bond_order": 0.94, "charge": -0.09, "angle_from_the_leaving_atom": 69}, {"atoms": "Ge2–H14", "group": "H", "length_ang": 1.536, "bond_order": 0.94, "charge": -0.08, "angle_from_the_leaving_atom": 98}]}, {"point": "saddle 3", "what": "Between the two ends of its descents, H19 moves from F6 to F5 and H25 moves from O9 to Ge3.", "unstable_mode_per_cm": "942i", "that_mode_mostly_changes": ["O9–H25", "Ge3–H25"], "free_energy_at_25_C_kJ_per_mol": {"ωB97M-V": 145.4, "PBE0-D3(BJ)": 150.2, "r²SCAN-D4": 138.1, "LC-ωPBE-D3(BJ)": 160.0, "ωB97M-V in C-PCM": 152.3}, "energy_without_thermal_terms_by_ωB97M-V_kJ_per_mol": 97.9, "centre": "Ge2", "centre's_charge": 0.7, "centre's_neighbours": [{"atoms": "Ge2–Ge3", "group": "GeH₃, which leaves", "length_ang": 3.686, "bond_order": 0.04, "charge": -0.14}, {"atoms": "Ge2–Ge1", "group": "GeH₃", "length_ang": 2.438, "bond_order": 0.97, "charge": 0.28, "angle_from_the_leaving_atom": 79}, {"atoms": "Ge2–F4", "group": "F", "length_ang": 1.854, "bond_order": 0.53, "charge": -0.6, "hydrogen_bonds_accepted": 1, "angle_from_the_leaving_atom": 160}, {"atoms": "Ge2–H13", "group": "H", "length_ang": 1.532, "bond_order": 0.94, "charge": -0.09, "angle_from_the_leaving_atom": 63}, {"atoms": "Ge2–H14", "group": "H", "length_ang": 1.538, "bond_order": 0.94, "charge": -0.08, "angle_from_the_leaving_atom": 96}], "other_changing_bonds": [{"atoms": "Ge3–H25", "length_ang": 1.91, "bond_order": 0.49}, {"atoms": "F5–H19", "length_ang": 1.198, "bond_order": 0.36}, {"atoms": "F6–H19", "length_ang": 1.092, "bond_order": 0.46}, {"atoms": "O9–H25", "length_ang": 1.195, "bond_order": 0.43}]}, "the products' complex"], "barrier_at_25_C_kJ_per_mol": {"ωB97M-V": 149.4, "PBE0-D3(BJ)": 155.6, "r²SCAN-D4": 147.2, "LC-ωPBE-D3(BJ)": 167.6, "ωB97M-V in C-PCM": 163.9}}, "net_reaction": {"about": "That bond's reaction with the neutral reagent, between separate molecules in the continuum with no explicit water, each at 1 mol/L but for water, which is pure. Against eight measured equilibria, ωB97M-V's net reactions are 28 kJ/mol (109%) too favourable for the four in which HF replaces a borate's OH, and 6 (47%) off on average for the rest. Against the NBS tables (Wagman et al., J. Phys. Chem. Ref. Data 11, Suppl. 2, 1982), ωB97M-V in SMD hydrates a lone HF 14 kJ/mol (43%) too weakly, and a water 4 kJ/mol (16%) too strongly, which by itself makes the side with HF too high.", "smiles": "F + [GeH3][GeH2][GeH3] >> [F][GeH2][GeH3] + [GeH4]", "free_energy_at_25_C_kJ_per_mol": {"ωB97M-V": -25.9, "PBE0-D3(BJ)": -11.1, "r²SCAN-D4": -23.6, "LC-ωPBE-D3(BJ)": -20.6, "CCSD(T)": -14.6, "ωB97M-V in C-PCM": -20.6}, "energy_without_thermal_terms_by_ωB97M-V_kJ_per_mol": -13.9}, "starts_in_the_search": 9188, "series": ["Ge–GeH₃, with H or GeH₃ on the centre, in which what changes is the number of GeH₃ groups on the centre", "Ge(GeH₃)–GeH₃, with H or OH on the centre, in which what changes is the number of OH groups on the centre", "Ge(GeH₃)–GeH₃, with H or F on the centre, in which what changes is the number of F groups on the centre", "MH₂ with two M′H₃ groups, one of which leaves, in which what changes is the elements M and M′", "GeH₂(GeH₃)–GeH₃ with each etchant"], "structures_ang": {"the separate cluster": ["Ge 0.078 -1.775 1.013", "Ge -0.942 0.286 0.205", "Ge 0.616 1.564 -1.163", "H 1.325 -1.458 1.865", "H -0.905 -2.591 1.881", "H 0.518 -2.656 -0.175", "H -2.202 -0.053 -0.624", "H -1.400 1.145 1.406", "H -0.028 2.865 -1.689", "H 1.074 0.728 -2.376", "H 1.867 1.945 -0.344"], "the reactants' complex": ["Ge -1.927 1.205 -1.273", "Ge 0.421 1.846 -1.177", "Ge 0.822 3.378 0.673", "F -1.345 -4.320 1.560", "F 2.526 -2.140 -0.466", "F 2.398 -0.927 1.465", "O 0.182 -2.156 -1.711", "O -0.123 -0.345 2.046", "O -1.400 -2.154 0.491", "H -2.149 -0.018 -2.187", "H -2.464 0.869 0.132", "H -2.761 2.377 -1.833", "H 0.813 2.535 -2.505", "H 1.318 0.602 -1.025", "H 0.339 2.759 2.001", "H 2.321 3.717 0.820", "H 0.049 4.697 0.456", "H 2.467 -1.532 0.499", "H 0.832 -0.506 1.840", "H 0.071 -1.281 -2.114", "H 1.080 -2.131 -1.294", "H -0.291 0.567 1.764", "H -0.969 -1.468 1.068", "H -1.357 -3.404 1.109", "H -0.854 -2.166 -0.339"], "saddle 1": ["Ge 0.858 -1.187 2.124", "Ge -0.191 0.889 1.399", "Ge 2.912 1.487 -0.171", "F -1.797 0.862 2.311", "F -2.585 -0.469 -1.853", "F -1.092 0.979 -2.809", "O -3.793 -0.137 0.582", "O 1.023 -0.264 -1.909", "O -0.635 -2.141 -1.055", "H 1.955 -1.627 1.145", "H 1.455 -0.982 3.527", "H -0.240 -2.268 2.185", "H -0.704 1.007 -0.037", "H 0.422 2.200 1.919", "H 2.816 3.061 -0.232", "H 3.238 1.313 1.361", "H 4.369 1.301 -0.753", "H -1.840 0.300 -2.350", "H 0.527 -1.005 -1.440", "H -3.331 -0.212 -0.281", "H -3.121 0.212 1.197", "H 0.297 0.311 -2.286", "H 1.649 0.387 -1.158", "H -1.438 -1.617 -1.287", "H -0.755 -2.398 -0.129"], "the products' complex": ["Ge 0.975 -0.709 2.773", "Ge -0.986 0.257 1.710", "Ge 2.138 2.394 0.024", "F -1.154 1.798 2.775", "F -1.998 0.458 -2.958", "F 0.219 0.036 -3.304", "O -0.914 -1.740 0.326", "O 1.273 -1.333 -1.284", "O -3.073 -1.318 -1.310", "H 1.787 0.398 3.474", "H 0.528 -1.737 3.833", "H 1.874 -1.420 1.748", "H -0.855 0.972 0.360", "H -2.373 -0.321 2.024", "H 1.256 2.319 -1.233", "H 1.347 3.032 1.177", "H 3.387 3.243 -0.275", "H -0.886 0.251 -3.134", "H 0.920 -0.801 -2.039", "H -0.126 -1.639 -0.264", "H -1.696 -1.657 -0.274", "H 1.822 -0.715 -0.777", "H 2.576 0.976 0.431", "H -2.706 -0.665 -1.957", "H -3.336 -2.082 -1.845"], "saddle 2": ["Ge 1.151 -1.319 2.099", "Ge -0.214 0.647 1.643", "Ge 2.863 1.246 -0.091", "F -1.896 0.150 2.235", "F -3.030 1.347 -1.778", "F -0.928 1.552 -2.712", "O -3.094 -0.805 -0.095", "O 0.652 -0.200 -2.014", "O -0.895 -2.023 -1.096", "H 1.363 -2.168 0.837", "H 2.512 -0.869 2.656", "H 0.417 -2.157 3.166", "H -0.550 1.051 0.208", "H 0.069 1.864 2.541", "H 3.507 2.495 -0.842", "H 2.649 2.002 1.296", "H 4.237 0.557 0.322", "H -2.069 1.444 -2.204", "H 0.074 -0.936 -1.580", "H -2.812 -0.475 0.781", "H -3.123 -0.006 -0.666", "H 0.005 0.558 -2.305", "H 1.310 0.193 -1.323", "H -1.707 -1.606 -0.696", "H -0.491 -2.541 -0.382"], "intermediate 1": ["Ge -0.545 1.252 2.449", "Ge -1.632 -0.167 0.799", "Ge 0.888 -2.418 1.858", "F 1.511 1.828 -0.289", "F -2.567 1.175 -0.174", "F -0.454 0.859 -3.616", "O 0.990 -1.295 -2.779", "O -0.692 2.284 -1.716", "O 2.203 -0.424 -0.547", "H -1.290 1.093 3.789", "H -0.630 2.721 1.994", "H 0.924 0.842 2.636", "H -0.862 -0.736 -0.395", "H -2.859 -0.989 1.224", "H 0.960 -2.416 3.457", "H 0.300 -3.905 1.761", "H -0.606 -1.754 1.865", "H -0.567 1.487 -2.782", "H 0.358 -1.996 -2.556", "H 1.752 -0.780 -1.366", "H 0.115 2.152 -1.158", "H -1.444 1.951 -1.169", "H 1.812 0.801 -0.381", "H 0.436 -0.551 -3.107", "H 1.901 -1.012 0.201"], "saddle 3": ["Ge 1.935 0.174 -2.067", "Ge 1.901 -0.443 0.291", "Ge -0.575 -2.806 -1.077", "F 2.590 1.068 1.115", "F -2.387 -0.405 2.313", "F -1.143 1.240 3.309", "O 0.310 2.625 1.500", "O -0.954 1.851 -0.775", "O -2.286 -0.358 -0.233", "H 3.084 -0.586 -2.756", "H 0.603 -0.185 -2.742", "H 2.188 1.689 -2.168", "H 0.558 -0.550 1.021", "H 2.915 -1.503 0.750", "H 0.971 -2.607 -0.740", "H -0.767 -4.218 -0.395", "H -0.409 -3.268 -2.577", "H -2.331 -0.393 0.776", "H -1.736 0.453 2.837", "H 1.178 2.178 1.449", "H -0.188 2.133 2.192", "H -1.553 2.569 -1.028", "H -0.493 2.168 0.048", "H -1.767 0.480 -0.460", "H -1.647 -1.305 -0.582"]}, "run_times": ["search by a learned potential (OrbMol-v2) plus a model of solvation (25 atoms): 650 s on 32 vCPUs (AMD EPYC).", "convergence of saddles, with the descents to their ends, by B3LYP-D4 in C-PCM water, in PySCF, 3 runs (25 atoms): 549 to 1,379 s each on 8 vCPUs (AMD EPYC).", "relaxation of the lowest candidates by B3LYP-D4 in C-PCM water, in PySCF, 4 runs (25 atoms): 41 to 559 s each on 8 vCPUs (AMD EPYC, Intel Xeon).", "vibrations by B3LYP-D4 in C-PCM water, in PySCF, 6 runs (25 atoms): 775 to 1,121 s each on 16 vCPUs (AMD EPYC, Intel Xeon).", "search by a learned potential (OrbMol-v2) plus a model of solvation, 2 runs (11 to 14 atoms): 83 to 416 s each on 16 vCPUs (AMD EPYC).", "relaxation of the lowest candidates by B3LYP-D4 in C-PCM water, in PySCF, 5 runs (2 to 14 atoms): 12 to 109 s each on 4 vCPUs (AMD EPYC).", "vibrations by B3LYP-D4 in C-PCM water, in PySCF, 5 runs (2 to 14 atoms): 7 to 227 s each on 4 vCPUs (AMD EPYC).", "search by a learned potential (OrbMol-v2) plus a model of solvation, 3 runs (2 to 8 atoms): 11 to 151 s each on 4 vCPUs (AMD EPYC).", "def2-TZVPD single points in PySCF, in four functionals in SMD water, and in ωB97M-V also in C-PCM and a vacuum, 11 runs (2 to 25 atoms): 11 to 1,556 s each on 4 vCPUs (AMD EPYC)."]}